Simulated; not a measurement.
{"formula": "Sr2NpHfS6", "space_group": "P2_1/c", "property": "electric field gradients and quadrupole couplings", "method": {"name": "r²SCAN", "program": "dft", "known_error": "In our tests on 74 crystals, none a known magnet or with a U, 83 quadrupole couplings lay typically 10% from the measured ones, but small ones can be far off, and in four salts with nearly degenerate d orbitals Fe's Mössbauer splittings were mostly 1.6 to 3 times too large."}, "notes": ["The gradients are for atoms at rest. Vzz is the tensor's principal value of largest size. A coupling is the size of eQVzz/h, for the isotope's tabulated quadrupole moment Q (Stone, IAEA, INDC(NDS)-0833, 2021). A site's number counts its element's sites in the structure's order.", "Spin–orbit coupling is left out, which can move the gradients at and beside Np and Hf. In our tests it moved some heavy elements' by next to nothing, and Bi's in Bi₂Se₃ by over half.", "The gradients are those of the magnetic state, whose order, uneven filling of the orbitals or slight distortion can give a site a gradient or an asymmetry that the structure's symmetry forbids. Where it makes a site's atoms differ, the largest is given. An NQR line leaves out the hyperfine field of that order, which would split it.", "The remaining notes are on the crystal's structure and ground state.", "A partly filled 5f shell has several states in r²SCAN, and a calculation can end in one that is up to 0.1 eV per atom above the lowest, with another gap and another ranking of the magnetic orders.", "The ground state's moments on neptunium are the spins alone, without the orbital moments that spin–orbit coupling brings. The real moments on neptunium, and their order, may be quite different, or they may vanish.", "r²SCAN puts the filled 5f levels of neptunium too high and the empty ones too low, so the real gap may be much wider than r²SCAN's.", "With spin–orbit coupling a gap in r²SCAN is usually too narrow, so it needn't be nearer the real one than the gap without.", "r²SCAN can choose the wrong magnetic order, or give one to a crystal that really has none."], "caution": "Some of these results are doubtful; see the notes after them.", "values": {"sites": {"Sr": {"Vzz_1e21_V_per_m2": -3.32, "asymmetry": 0.33, "isotope": "87Sr", "quadrupole_coupling_size_MHz": 24.5, "highest_NQR_line_MHz": 4.05}, "Np": {"Vzz_1e21_V_per_m2": null}, "Hf": {"Vzz_1e21_V_per_m2": 4.66, "asymmetry": 0.49, "isotope": "177Hf", "quadrupole_coupling_size_MHz": 379, "highest_NQR_line_MHz": 79.3}, "S1": {"Vzz_1e21_V_per_m2": 1.6, "asymmetry": 0.56, "Vzz_axis": "towards a neighbouring Hf", "isotope": "33S", "quadrupole_coupling_size_MHz": 2.68, "highest_NQR_line_MHz": 1.41}, "S2": {"Vzz_1e21_V_per_m2": -1.96, "asymmetry": 0.39, "Vzz_axis": "at 67° to its shortest bond (to Hf)", "isotope": "33S", "quadrupole_coupling_size_MHz": 3.3, "highest_NQR_line_MHz": 1.69}, "S3": {"Vzz_1e21_V_per_m2": -2.01, "asymmetry": 0.52, "Vzz_axis": "at 85° to its shortest bond (to Hf)", "isotope": "33S", "quadrupole_coupling_size_MHz": 3.38, "highest_NQR_line_MHz": 1.76}}}, "structure": {"cell": {"a": 6.857, "b": 7.278, "c": 12.041, "beta": 124.21}, "sites": [["Sr", "4e", 0.2767, 0.0783, 0.7514], ["Np", "2a", 0, 0, 0], ["Hf", "2d", 0.5, 0, 0.5], ["S", "4e", 0.1523, 0.0281, 0.2575], ["S", "4e", 0.2524, 0.69, 0.0536], ["S", "4e", 0.3698, 0.2035, 0.0551]], "relaxed_in": "r²SCAN", "starting_structure": "a calculated one from the Alexandria database"}, "ground_state": {"method": "r²SCAN", "program": "dft", "energy_above_hull_meV_per_atom": 9, "magnetic_order": "antiferromagnetic"}, "notes_on_the_results": {"notes": ["In 10²¹ V/m², Vzz comes out as −5.35 (asymmetry 0.99) at Np. That isn't given as a value, since the f shell may be partly filled, and this calculation can't be relied on for which of its orbitals are filled.", "By Löwdin's projections, S1's p orbital along the axis of Vzz holds 1.51 electrons, and the two across it 1.60 each on average; S2's p orbital along the axis of Vzz holds 1.61 electrons, and the two across it 1.55 each on average; S3's p orbital along the axis of Vzz holds 1.60 electrons, and the two across it 1.55 each on average. These counts move charge from anions to cations, so they compare only between sites with like neighbours, and to about 0.03 electron. In our tests an imbalance of under 0.2 electron followed the gradient poorly.", "Where the asymmetry is near 1, Vzz's sign and axis say little.", "The remaining notes are on the crystal's structure and ground state.", "The ground state's band edges weren't searched for again with spin–orbit coupling, so its gap with that may be too wide."]}, "run_times": {"this_property": ["r²SCAN single point with electric field gradients (40 atoms, 45 k-points, spin-polarised): 4.0 min on 16 vCPUs (Intel Xeon).", "r²SCAN single point (40 atoms, 45 k-points, spin-polarised): 2.8 min on 16 vCPUs (AMD EPYC).", "Together these used 1.8 vCPU-hours."]}}